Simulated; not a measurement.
{"formula": "Sr3Pd2", "space_group": "P4/mbm", "property": "orbital make-up of the electronic states", "method": {"name": "r²SCAN, with Löwdin's projections of the states", "program": "our DFT code", "known_error": "In our tests on 61 crystals, our DFT code and VASP agreed within 0.05 eV on a centre and 1 point on a share nine times in ten, but another choice of orbitals often changes a share by 10 to 60% of itself, and typically moves a centre by 0.1 eV, or by 0.3 for an early metal's d and 0.7 for a metal's p."}, "notes": ["Our DFT code projects the states on free atoms' orbitals, made orthogonal by Löwdin's method, and our own script averages over energy, so counts and shares are approximate.", "A shell's centre is the mean energy of the middle 80% of its filled states, over all its element's atoms, and its marks are the means around their 10% and 90% points. Its count includes its share of the bonds, so a formally empty shell has one too.", "Energies are from the Fermi level, and states are counted down to −12 eV. A shell may have gaps between its marks, so its centre is a mean and needn't be a level. Weight in a distant band can pull a mark far out, and the centre too.", "Densities of states are of both spins, and are converged to about 5%, except beside narrow peaks and in dips. Those at the Fermi level are averaged over about 0.1 eV, so beside a steep edge they take in its tail.", "The rest of the states lies in shells that aren't named, such as most elements' outer s, or in no orbital, as between the atoms. Most metals' empty p shells aren't projected on, so their neighbours' counts and shares take in part of that weight.", "The empty d shell of Sr is projected on for the shares, and not for the counts.", "The d shell of Sr is wide enough to take in part of the neighbours' states, so its weight at the Fermi level can be too high."], "caution": "The crystal's structure or ground state is in some doubt; see the notes after the results.", "values": {"filled_shells": {"Pd 4d": {"electrons_per_atom": 9.7, "centre_eV": -2.51, "lower_mark_eV": -3.1, "upper_mark_eV": -1.9}}, "states_at_the_fermi_level_per_eV_per_atom": 0.2, "mean_states_per_eV_per_atom_in_ranges_from_the_fermi_level": {"−1.5 to 0 eV": 0.49, "−0.3 to 0 eV": 0.3, "0 to 0.3 eV": 0.31, "0 to 1.5 eV": 0.65}, "shares_at_the_fermi_level_percent": {"Sr 4d": 62, "Pd 4d": 9, "the rest": 30}, "states_at_the_fermi_level_per_eV_per_atom_of_its_element": {"Sr 4d": 0.21, "Pd 4d": 0.044}}, "structure": {"cell": {"a": 8.182, "c": 4.497}, "sites": [["Sr", "2a", 0, 0, 0], ["Sr", "4h", 0.1612, 0.6612, 0.5], ["Pd", "4g", 0.3782, 0.8782, 0]], "relaxed_in": "r²SCAN", "starting_structure": "a calculated one from the Alexandria database"}, "ground_state": {"method": "r²SCAN", "program": "our DFT code", "energy_above_hull_meV_per_atom": 41, "magnetic_order": "none"}, "notes_on_the_results": {"notes": ["Within 1.5 eV of the Fermi level the density of states, per eV and atom and averaged over about 0.1 eV, is highest (1.09) at the upper end of that range. Within 1.5 eV of the Fermi level it is lowest (0.18) at +0.05 eV.", "The remaining notes are on the crystal's structure and ground state.", "The crystal lies 41 meV per atom above another structure of this formula, one built by analogy with a form of Sr₃Pt₂, in space group R-3."]}, "run_times": {"this_property": ["Our DFT code, r²SCAN single point with density of states, 2 runs (10 atoms, 200 k-points, 960-point k-mesh for the density of states): 20 to 22 s each on 16 vCPUs (AMD EPYC).", "Of these, the runs added for the analysis of the shells (methods run: r²SCAN) used 5.9 vCPU-minutes.", "Of these, the runs added for the analysis of the Fermi level (methods run: r²SCAN) used 5.3 vCPU-minutes.", "A calculation may also rest on runs that weren't added for it."]}}